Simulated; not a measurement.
{"material": "amorphous SiO₂/largely crystalline HfO₂ with an oxide layer of 75% Be and 25% Mg", "family": "dipole layers between amorphous silica and largely crystalline hafnia", "design": {"dopant": "Be", "codopant": "Mg", "share": 25}, "added_cations_1e14_per_cm2": {"Be": 5.44, "Mg": 1.81}, "method": "Learned potentials made this structure. NEP89 quenched the two films, and PET-MAD relaxed them, and then, with every mass set to 25 u, melted the middle of the stack at 5000 K, held it at 3200 K for 4.5 ps, cooled it to 1400 K in 9 ps and then to 100 K, and relaxed it. r²SCAN at 500 eV (PAW, Γ point, dipole correction) then relaxed it for up to 12 steps, towards 0.12 eV/Å. Atoms tagged 0 stayed where the potentials put them, and those tagged 2 moved as one body. The undoped stacks' and crystalline oxides' values were calculated beforehand in the DFT code, with the same PAW files. A threshold shift is the vacuum step of a blank, which is the same stack with a layer of HfO₂, less this stack's.", "check_against_measurements": "This method missed its check: for six elements, differences between mean shifts were 0.32 V off, where 0.25 was allowed and predicting no change gives 0.44. That supports a large change's direction, and not its size. The other quantities are unchecked. No measured shift was compared for Be.", "limits": "There is no silicon channel, gate metal or fixed charge, and the layer was put at the interface by hand. The potentials have no explicit long-range electrostatics. PET-MAD's energies favour large dipoles more than r²SCAN's do, so it probably exaggerates differences between layers. The slab's free faces can set its gap. The melt's height is fixed by an assumed volume for each oxide, which the added thickness mostly repeats.", "note": "This is one small glass. Its step scatters from glass to glass by 0.6 to 1.2 V, depending on the layer, so only the mean of many is a prediction. A state's shares are as the DFT code divides it among the atoms, and another division would give other shares.", "zero_of_the_shifts": "The blank only adds HfO₂ to HfO₂, which should shift nothing, yet its vacuum step lies 0.26 ± 0.05 V from that of the stack with no layer, for an unknown cause. So the zero of these shifts is unsure by about that much, and those from the blank were mostly more negative than the measured ones.", "threshold_shift_of_all_cells_V": {"mean": 0.016, "standard_error": 0.08, "cells": 127, "mean_from_the_stack_with_no_layer": 0.277}, "r2SCAN": {"vacuum_step_hafnia_less_silica_eV": -1.267, "slab_gap_eV": 3.917, "highest_filled_state_shares": {"Si": 0.01, "O": 0.94, "Hf": 0.03, "Be": 0.02, "Mg": 0.0}, "lowest_empty_state_shares": {"Si": 0.0, "O": 0.46, "Hf": 0.54, "Be": 0.0, "Mg": 0.0}, "threshold_shift_V": -0.426, "largest_force_left_eV_per_angstrom": 0.066, "dopants": {"Be": {"effective_coordination_number": 2.84, "oxygen_bond_angstrom": 1.551, "share_of_its_oxygens_on_Si": 0.44, "share_of_its_oxygens_on_Hf": 0.62}, "Mg": {"effective_coordination_number": 4.18, "oxygen_bond_angstrom": 2.049, "share_of_its_oxygens_on_Si": 0.22, "share_of_its_oxygens_on_Hf": 0.78}}, "Si_O_Si_bridges": 40, "oxygens_on_one_Si": 16, "O_O_bonds": 0}, "structure_from_the_learned_potentials": {"cell_angstrom": [10.5, 10.5, 28.0], "elements": "Si O O O O O Si O O O O O Si Si O Si O O O Si O O O Si O Si Si Si O O Si Si O Si Si Si O O O Si Si O Si O O Si O O O O O Si O Si O O O O Si O Si O Si O O O O O O O O O O O O O O O Hf Hf O O O O O Hf Hf Hf Hf O O O O O O O Hf O Hf Hf O Hf O Hf Hf O O O O O Hf O O O O O O Hf O O O Hf O O Hf Hf O Hf O O Hf O Hf Hf O Hf O O O O O O Hf Hf Be O O Be Be O O Mg Mg Be O O O Be O Be", "tags": "1101111100111111100001001000011101100010000010000010101010100010111001111112221212212121112122112122222122211121121221121211111222122122111222111111111111111111", "positions_angstrom": [[10.458, 2.142, 11.818], [3.659, 6.354, 13.147], [5.498, 1.942, 7.936], [5.524, 8.116, 12.221], [9.035, 2.81, 12.194], [3.725, 8.029, 10.052], [2.629, 6.934, 9.548], [1.438, 10.489, 17.519], [8.62, 5.064, 6.836], [3.021, 6.167, 8.142], [2.279, 10.11, 11.284], [6.78, 3.779, 11.29], [5.056, 8.638, 10.765], [7.496, 2.4, 11.722], [6.205, 6.404, 14.164], [10.1, 5.771, 15.342], [5.313, 5.798, 10.998], [2.45, 4.68, 5.933], [6.457, 4.384, 8.165], [3.416, 8.642, 6.397], [3.221, 0.674, 7.576], [7.807, 5.76, 9.573], [1.993, 8.897, 7.193], [6.089, 3.212, 7.114], [6.689, 1.515, 12.812], [8.752, 9.887, 7.458], [2.376, 6.126, 6.628], [6.188, 8.374, 7.948], [5.011, 3.895, 6.11], [3.653, 1.64, 10.028], [3.858, 5.485, 11.721], [3.526, 0.59, 11.263], [9.232, 0.253, 6.159], [6.918, 5.324, 10.902], [2.622, 2.993, 12.644], [0.744, 7.982, 7.72], [3.233, 3.182, 7.929], [9.786, 8.64, 7.631], [1.162, 7.592, 9.25], [7.53, 5.58, 7.952], [8.826, 3.444, 6.737], [0.48, 1.343, 7.776], [0.002, 1.269, 6.217], [3.533, 9.895, 5.367], [2.631, 5.839, 10.728], [3.462, 3.5, 6.329], [7.404, 2.807, 6.266], [4.726, 8.61, 7.33], [8.807, 0.345, 8.778], [3.287, 2.171, 5.423], [1.429, 7.91, 17.775], [3.953, 1.818, 8.478], [8.87, 0.098, 16.741], [2.821, 0.724, 5.97], [3.793, 3.928, 12.056], [9.991, 2.781, 5.81], [3.407, 1.5, 12.662], [9.069, 2.975, 8.279], [7.732, 6.577, 13.563], [6.768, 6.92, 7.53], [9.789, 1.638, 8.836], [0.836, 6.633, 6.789], [9.718, 0.231, 15.366], [7.237, 9.408, 7.284], [4.896, 10.227, 11.148], [10.376, 1.613, 10.286], [1.299, 3.053, 11.715], [3.229, 7.18, 5.716], [1.272, 0.677, 5.456], [7.78, 6.057, 12.042], [7.564, 1.534, 10.383], [6.178, 8.568, 9.561], [0.877, 5.492, 18.447], [8.133, 9.642, 11.445], [3.344, 1.655, 18.984], [10.334, 5.556, 22.584], [2.277, 5.562, 22.623], [7.845, 3.814, 20.815], [1.507, 2.89, 15.86], [1.129, 0.306, 22.204], [0.863, 6.091, 14.398], [10.371, 3.806, 20.627], [2.278, 9.055, 22.623], [3.459, 2.047, 15.906], [5.079, 5.568, 22.565], [1.283, 1.113, 18.966], [3.709, 9.06, 21.089], [9.901, 3.952, 18.265], [2.482, 6.105, 17.502], [3.93, 9.017, 19.035], [5.08, 2.067, 22.567], [9.084, 9.034, 19.005], [10.371, 7.308, 20.627], [5.12, 7.312, 20.607], [8.57, 0.179, 14.247], [6.4, 9.453, 18.378], [8.962, 5.564, 21.111], [2.848, 4.421, 16.511], [8.962, 2.064, 21.111], [1.129, 7.308, 22.206], [7.847, 7.316, 20.816], [6.37, 0.316, 22.199], [5.079, 9.065, 22.563], [1.156, 9.694, 12.906], [1.131, 3.807, 22.206], [2.591, 0.308, 20.805], [5.119, 3.811, 20.61], [6.317, 1.609, 18.345], [0.135, 1.555, 15.432], [9.019, 5.63, 19.071], [6.372, 3.815, 22.198], [5.619, 9.782, 14.621], [2.757, 7.184, 15.688], [7.519, 5.565, 22.628], [5.431, 3.976, 16.584], [2.594, 3.811, 20.808], [10.334, 9.064, 22.583], [2.031, 9.092, 16.144], [10.436, 4.353, 16.155], [2.281, 2.057, 22.623], [9.282, 1.892, 19.035], [6.372, 7.315, 22.195], [9.72, 6.838, 16.52], [10.493, 8.361, 12.203], [5.478, 7.526, 18.544], [7.045, 10.082, 13.255], [3.897, 6.053, 18.839], [3.71, 2.06, 21.091], [7.522, 2.067, 22.633], [7.843, 0.317, 20.817], [6.394, 3.786, 18.291], [7.519, 9.067, 22.629], [3.71, 5.563, 21.091], [4.7, 0.253, 18.331], [2.591, 7.311, 20.804], [8.961, 9.066, 21.11], [8.088, 3.679, 17.488], [1.054, 2.75, 17.944], [5.364, 7.625, 16.53], [5.118, 0.314, 20.61], [10.339, 2.057, 22.58], [10.37, 0.304, 20.624], [10.118, 7.265, 18.416], [8.014, 0.256, 18.423], [9.022, 8.564, 12.176], [0.267, 0.91, 12.782], [2.687, 9.635, 14.256], [5.094, 7.082, 13.281], [5.117, 8.982, 15.848], [8.678, 5.666, 14.512], [8.121, 8.141, 13.45], [6.11, 5.84, 16.097], [4.009, 0.558, 14.71], [8.051, 0.147, 10.33], [2.131, 3.439, 14.069], [4.019, 9.922, 16.552], [0.28, 9.489, 15.095], [4.026, 3.425, 16.304], [6.481, 5.842, 18.178], [2.349, 6.429, 14.378]]}, "structure_after_r2SCAN": {"cell_angstrom": [10.5, 10.5, 28.0], "elements": "Si O O O O O Si O O O O O Si Si O Si O O O Si O O O Si O Si Si Si O O Si Si O Si Si Si O O O Si Si O Si O O Si O O O O O Si O Si O O O O Si O Si O Si O O O O O O O O O O O O O O O Hf Hf O O O O O Hf Hf Hf Hf O O O O O O O Hf O Hf Hf O Hf O Hf Hf O O O O O Hf O O O O O O Hf O O O Hf O O Hf Hf O Hf O O Hf O Hf Hf O Hf O O O O O O Hf Hf Be O O Be Be O O Mg Mg Be O O O Be O Be", "tags": "1101111100111111100001001000011101100010000010000010101010100010111001111112221212212121112122112122222122211121121221121211111222122122111222111111111111111111", "positions_angstrom": [[10.66, 2.234, 11.732], [3.876, 6.46, 13.168], [5.498, 1.942, 7.936], [5.596, 8.245, 12.207], [9.263, 2.948, 12.127], [3.796, 8.122, 10.004], [2.693, 7.002, 9.539], [1.803, 10.765, 17.566], [8.62, 5.064, 6.836], [3.021, 6.167, 8.142], [2.467, 10.153, 11.351], [6.967, 3.959, 11.396], [5.13, 8.728, 10.746], [7.701, 2.568, 11.721], [6.442, 6.586, 14.161], [10.407, 6.065, 15.337], [5.474, 5.941, 10.997], [2.45, 4.68, 5.933], [6.457, 4.384, 8.165], [3.416, 8.642, 6.397], [3.221, 0.674, 7.576], [7.894, 5.796, 9.543], [1.993, 8.897, 7.193], [6.089, 3.212, 7.114], [6.917, 1.693, 12.836], [8.752, 9.887, 7.458], [2.376, 6.126, 6.628], [6.188, 8.374, 7.948], [5.011, 3.895, 6.11], [3.674, 1.706, 10.026], [4.026, 5.619, 11.723], [3.672, 0.673, 11.269], [9.232, 0.253, 6.159], [7.077, 5.48, 10.932], [2.782, 3.12, 12.519], [0.744, 7.982, 7.72], [3.233, 3.182, 7.929], [9.786, 8.64, 7.631], [1.2, 7.612, 9.25], [7.53, 5.58, 7.952], [8.826, 3.444, 6.737], [0.48, 1.343, 7.776], [0.002, 1.269, 6.217], [3.533, 9.895, 5.367], [2.764, 5.963, 10.77], [3.462, 3.5, 6.329], [7.404, 2.807, 6.266], [4.726, 8.61, 7.33], [8.807, 0.345, 8.778], [3.287, 2.171, 5.423], [1.885, 8.175, 17.79], [3.953, 1.818, 8.478], [9.197, 0.379, 16.737], [2.821, 0.724, 5.97], [3.984, 4.052, 11.998], [9.991, 2.781, 5.81], [3.591, 1.645, 12.621], [9.069, 2.975, 8.279], [7.963, 6.778, 13.553], [6.768, 6.92, 7.53], [9.789, 1.638, 8.836], [0.836, 6.633, 6.789], [10.045, 0.508, 15.372], [7.237, 9.408, 7.284], [5.044, 10.342, 11.05], [10.452, 1.583, 10.261], [1.508, 3.12, 11.512], [3.229, 7.18, 5.716], [1.272, 0.677, 5.456], [7.971, 6.271, 12.021], [7.702, 1.708, 10.372], [6.249, 8.592, 9.552], [1.329, 5.752, 18.364], [8.268, 9.81, 11.445], [3.823, 1.926, 18.969], [10.852, 5.81, 22.586], [2.795, 5.816, 22.625], [8.363, 4.068, 20.817], [1.835, 3.203, 15.769], [1.647, 0.56, 22.206], [1.158, 6.378, 14.38], [10.89, 4.06, 20.629], [2.796, 9.309, 22.625], [3.774, 2.373, 15.755], [5.597, 5.822, 22.567], [1.716, 1.445, 18.964], [4.228, 9.315, 21.091], [10.328, 4.21, 18.231], [2.939, 6.389, 17.472], [4.41, 9.264, 19.045], [5.598, 2.321, 22.569], [9.555, 9.297, 19.009], [10.889, 7.562, 20.629], [5.638, 7.567, 20.608], [8.898, 0.419, 14.248], [6.857, 9.696, 18.35], [9.48, 5.818, 21.113], [3.224, 4.775, 16.311], [9.48, 2.318, 21.113], [1.648, 7.562, 22.208], [8.365, 7.57, 20.818], [6.888, 0.57, 22.201], [5.597, 9.319, 22.565], [1.349, 9.847, 12.984], [1.649, 4.061, 22.208], [3.109, 0.562, 20.807], [5.637, 4.065, 20.612], [6.769, 1.855, 18.391], [0.47, 1.819, 15.448], [9.498, 5.888, 19.073], [6.89, 4.069, 22.2], [5.901, 9.979, 14.62], [3.1, 7.488, 15.642], [8.037, 5.82, 22.63], [5.774, 4.203, 16.619], [3.112, 4.065, 20.81], [10.852, 9.318, 22.585], [2.392, 9.388, 16.158], [10.748, 4.635, 16.127], [2.799, 2.311, 22.625], [9.823, 2.131, 19.029], [6.89, 7.569, 22.197], [10.087, 7.137, 16.524], [10.659, 8.577, 12.217], [5.948, 7.778, 18.545], [7.347, 10.296, 13.313], [4.352, 6.279, 18.828], [4.229, 2.314, 21.093], [8.04, 2.321, 22.635], [8.362, 0.571, 20.819], [6.77, 4.028, 18.31], [8.037, 9.321, 22.631], [4.228, 5.817, 21.093], [5.152, 0.504, 18.346], [3.109, 7.565, 20.806], [9.48, 9.32, 21.112], [8.482, 3.903, 17.556], [1.515, 3.05, 17.876], [5.664, 7.862, 16.555], [5.636, 0.568, 20.612], [10.857, 2.312, 22.582], [10.888, 0.558, 20.626], [10.576, 7.527, 18.411], [8.455, 0.51, 18.457], [9.194, 8.755, 12.147], [0.531, 1.091, 12.781], [2.98, 9.9, 14.267], [5.288, 7.221, 13.29], [5.403, 9.222, 15.865], [8.966, 5.95, 14.52], [8.316, 8.348, 13.45], [6.423, 6.07, 16.106], [4.318, 0.819, 14.646], [8.094, 0.284, 10.322], [2.209, 3.634, 13.893], [4.375, 10.223, 16.57], [0.59, 9.747, 15.141], [4.373, 3.72, 16.208], [6.921, 6.09, 18.146], [2.658, 6.653, 14.391]]}, "run_times": ["melt and quench of 2 cells with the learned potential PET-MAD, 64 runs (160 atoms): 1,995 to 9,053 s each on 4 vCPUs (AMD EPYC, Intel Xeon).", "r²SCAN relaxation, 128 runs (160 atoms): 138 to 1,126 s each on 16 vCPUs (AMD EPYC, Intel Xeon).", "HSE06 single point, 4 runs (160 atoms): 583 to 738 s each on 16 vCPUs (Intel Xeon)."]}